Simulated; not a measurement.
{"property": "adsorption energy", "adsorbate": "CH3", "adsorbate_name": "methyl radical", "adsorbate_formula": "CH3", "surface": "TiN(111), with a full layer of NH in the places of the next N", "series": ["Adsorption of the radicals CH3, NH2, OH and F on TiN(111), with a full layer of NH in the places of the next N, changing the element"], "definition": "The energy of the slab with one adsorbate, less those of the relaxed clean slab and the free adsorbate, so that a negative one means binding. It has no zero-point, thermal or spin–orbit term.", "method": "Plane-wave PAW DFT, with a dipole correction and Gaussian smearing of 0.2 eV, extrapolated to none. r²SCAN+rVV10 relaxed the slabs at a cutoff of 570 eV with a shifted 2×2 mesh, and their energies are single points with a shifted 3×3 mesh. rev-vdW-DF2, vdW-DF2 and RPBE each relaxed the lowest structure and its references again, with no search of its own (so a looser form may be lower in it) and with the slab scaled to its own lattice, at 510 eV (570 for vdW-DF2). The free adsorbate is in a box, at Γ with 0.01 eV of smearing. The DFT code's cutoffs are the middle of a smooth edge, and its single points have its search for lower electronic states. The slab's runs have no spin, and that with the adsorbate was tested for a magnetic state.", "slab": "The slab was cut from the bulk crystal, with 7 atomic layers, of which 4 are Ti. The lowest 3 are held at the bulk's places. A held layer of O covers its back. Its cell has 48 Ti, 48 N, 12 H and 12 O, and one adsorbate on one side, which is 1.08 per nm².", "search": "The learned potential PET-MAD with D3 and another learned potential proposed poses from 208 starts and 48 further moves. DFT took a few steps in 10 trials, and went on to relax 3. The search was for the whole molecule, and didn't look for its reactions, whose products may lie much lower. Starts were put in contact, so a barrier may lie between the gas and a structure here.", "known_errors": "This sort of face wasn't checked against measurements. On others r²SCAN+rVV10 mostly bound small adsorbates too strongly, with mean errors of 23% for atoms, radicals and CO on bare metals, 31% for other molecules there and 41% on bare conducting compounds. Against the RPA on its own structures, on Cu, Ru, Mo and TiN, r²SCAN+rVV10 bound molecules more strongly by 0.42 eV on average (44%, in 38 cases), and atoms and radicals by 0.45 eV (12%, in 17). rev-vdW-DF2 did so by 21% and 13%. In 70 random cases, two searches that were at least as thorough as this one differed by over 0.05 eV in five (by up to 1.2 eV, or about 50%), and in a sixth only one of them found a minimum with the molecule whole. So a lower structure is missed in a few per cent or more. In 25 cases, 1.3 to 2 times the area moved the energy by 0.02 eV on average (1%), and 0.19 at most. On ten metallic faces two more held layers moved CO's and O's energies by 0.06 eV on average (2%), and by 0.13 at most.", "notes": ["The full, ordered layer is an idealised ending."], "adsorption_energy_eV": {"r²SCAN+rVV10": -1.3, "rev-vdW-DF2": -1.58, "vdW-DF2": -0.99, "RPBE": -0.92}, "agreement": "The 4 functionals agree on the sign. They span 0.66 eV, or 51% of r²SCAN+rVV10's value.", "lower_product_from_another_start": {"about": "So in r²SCAN+rVV10 the whole adsorbate is at best metastable. The barrier to this wasn't calculated and may be high, and other products may lie lower.", "binding": "It has become CH4 (with H from the slab, with no bond to the surface). Within the slab 1 N–H bond opened.", "energy_from_the_same_zero_eV": {"r²SCAN+rVV10": -1.95, "rev-vdW-DF2": -2.02, "vdW-DF2": -2.08, "RPBE": -1.94}}, "in_r²SCAN+rVV10": {"geometry": {"about": "A bond here is a distance within 0.4 Å of the sum of two covalent radii, or 0.3 Å with H.", "binding": "Its C is bonded to 1 N of the surface. Within the slab 1 N–H bond opened and 1 N–H bond formed.", "bonds_to_the_surface": {"adsorbate C (which had bonds to 3 H) to surface N (which had bonds to 1 H and 3 Ti)": {"ang": [1.44], "bond_index_ICOBI": [1.06]}}, "height_of_its_lowest_C_over_the_outermost_N_ang": 1.45, "its_most_changed_bonds_free_and_adsorbed_ang": {"C–H": [[1.078, 1.101], [1.078, 1.101], [1.078, 1.1]]}, "angles_free_and_adsorbed_deg": {"at its bonded C": [[120.0, 120.0, 120.0], [106.6, 107.0, 107.3]]}, "largest_move_in_the_slab_but_for_H_ang": {"N": 0.22}, "shortest_distance_to_its_periodic_images_ang": 8.83}, "parts_of_the_energy_eV": {"straining_the_slab": 1.37, "straining_the_adsorbate": 0.44, "joining_the_two_in_those_shapes": -3.11}, "rVV10's_term_within_the_whole_eV": -0.18, "bader_charges_e": {"net_on_the_adsorbate's_atoms": 0.33, "at_its_closest_bonds_before_and_after": {"adsorbate C (which had bonds to 3 H)": [-0.1, 0.42], "surface N (which had bonds to 1 H and 3 Ti)": [-1.45, -1.41]}}, "dipole_of_the_free_adsorbate_debye": 0.0, "work_function_clean_and_covered_eV": [2.49, 2.51], "moments_muB": {"free_adsorbate": 1.0, "clean_slab": 0.0, "slab_with_the_adsorbate": 0.0, "of_which_on_the_adsorbate_by_hirshfeld": 0.0}, "vibrations": {"about": "Harmonic and unscaled. The slab is fixed but for atoms bonded to the adsorbate (unless 6.5 or more times as heavy as their partner), so some modes are partly the slab's. The zero-point change is with all of it fixed. The adsorbed list has only modes with over 12% of their kinetic energy on the adsorbate. Modes against the surface are rough, and those under 100 cm⁻¹ aren't listed.", "free_per_cm": [3295, 3294, 3111, 1401, 1401, 552], "adsorbed_per_cm": [2967, 2956, 2914, 1471, 1461, 1407, 1113, 1101, 1098, 385, 217, 191, 183], "change_of_zero_point_energy_on_adsorption_eV": 0.23}, "other_relaxed_structures": [{"binding": "Its C is bonded to 1 Ti of the surface. Within the slab 3 Ti–N bonds opened.", "closest_bonds": ["adsorbate C (which had bonds to 3 H) to surface Ti (which had 6 N among its neighbours), 2.10 Å"], "energy_from_the_same_zero_eV": -0.59}], "structure": {"about": "In Å, from the slab's nearest atom, with z along the outward normal.", "cell_ang": [[10.347, 0.0, 0.0], [-5.174, 8.961, 0.0], [0.0, 0.0, 27.0]], "adsorbate": ["C -0.04 -0.02 1.44", "H 0.97 -0.05 1.88", "H -0.58 -0.89 1.82", "H -0.53 0.88 1.84"], "nearest_atoms_of_the_slab": ["N 0.00 0.00 0.00", "H 2.64 0.73 0.79", "H -2.60 -1.47 0.98", "H -2.60 1.47 0.98", "H 0.00 2.98 0.98", "H 0.03 -3.00 0.98", "H 2.63 -1.60 0.98", "N -2.57 -1.49 -0.03", "N 2.50 1.52 0.16", "N -2.57 1.49 -0.04", "N 0.02 -2.97 -0.03", "N 0.01 2.99 -0.04", "N 2.60 -1.46 -0.03", "H 2.47 2.33 0.78", "Ti -1.71 0.01 -1.12", "Ti 0.88 -1.48 -1.11", "Ti 0.82 1.49 -1.13", "Ti -1.71 -2.97 -1.11", "Ti -1.71 3.00 -1.11"]}}, "as_the_other_functionals_relaxed_it": {"rev-vdW-DF2": {"lattice_longer_by_percent": 0.1, "bond_from_its_C_to_N_ang": 1.44}, "vdW-DF2": {"lattice_longer_by_percent": 2.5, "bond_from_its_C_to_N_ang": 1.46}, "RPBE": {"lattice_longer_by_percent": 1.2, "bond_from_its_C_to_N_ang": 1.45}}, "orbital_levels_from_the_vacuum_eV": {"about": "An empty level within 1.2 eV of the vacuum is left out.", "r²SCAN+rVV10": {"free_adsorbate": {"highest_filled": -5.86, "lowest_empty": -2.01}}}, "runs_below": "They are those on the slab with its adsorbate, and any that ran out of memory. The references' had like inputs, and are left out with their warnings. The first steps were stopped after six on purpose, which the DFT code can call a failure.", "run_times": ["relaxations with a learned potential, and not DFT (124 atoms): 11 s on one shared H100.", "search for poses with the learned potential PET-MAD-S 1.6.0 and D3 (124 atoms): 925 s on 16 vCPUs (AMD EPYC).", "r²SCAN+rVV10 first steps from several poses in the DFT code, 3 runs (124 atoms): 451 to 1,336 s each on 8 vCPUs (AMD EPYC).", "r²SCAN+rVV10 relaxation (124 atoms): 1,192 s on 8 vCPUs (Intel Xeon).", "r²SCAN+rVV10 forces at displaced structures, for vibrations, in the DFT code (124 atoms): 1,601 s on 8 vCPUs (AMD EPYC).", "r²SCAN+rVV10 single point (124 atoms): 2,461 s on 16 vCPUs (Intel Xeon).", "r²SCAN+rVV10 single point, 2 runs (124 atoms): 910 to 2,748 s each on 8 vCPUs (Intel Xeon).", "rev-vdW-DF2 relaxation, 2 runs (124 atoms): 236 to 436 s each on 8 vCPUs (Intel Xeon).", "rev-vdW-DF2 single point, 2 runs (124 atoms): 125 to 142 s each on 8 vCPUs (AMD EPYC, Intel Xeon).", "vdW-DF2 relaxation, 2 runs (124 atoms): 315 to 318 s each on 8 vCPUs (Intel Xeon).", "vdW-DF2 single point, 2 runs (124 atoms): 161 to 451 s each on 8 vCPUs (Intel Xeon).", "RPBE relaxation, 2 runs (124 atoms): 156 to 513 s each on 8 vCPUs (AMD EPYC, Intel Xeon).", "RPBE single point, 2 runs (124 atoms): 124 to 180 s each on 8 vCPUs (Intel Xeon)."]}